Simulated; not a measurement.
{"formula": "LaPtCu2Ga2", "space_group": "Cmmm", "property": "optical response and colour of a metal", "method": {"name": "r²SCAN", "program": "dft", "known_error": "In our tests on 21 metals, its reflectance near 633 nm missed the measured one by 4 percentage points in the median, but by 19 to 28 in copper, TiN and AuAl₂, and in an earlier test by 38 in VN."}, "notes": ["The spectrum is that of independent particles, without local fields or spin–orbit coupling. The free electrons' damping isn't calculated, but taken as 0.1 eV. The transitions between bands are smeared by 0.1 eV, and their lifetimes, which would smooth peaks and dips, are left out.", "A reflectance is a flat surface's at normal incidence, and the colour is that of its mirror reflection in daylight. They and ε are means over polarisations. The film is free-standing and has that mean ε, and the sunlight is AM1.5G. The sphere is far smaller than the wavelength, and a value for a range is a mean over photon energy.", "r²SCAN puts the filled d bands of Cu too high, so any transitions from them begin too low, in a true metal by some tenths of an eV. r²SCAN misplaces the f levels of La, so the transitions from or to them are unreliable.", "The lowest plasmon is taken as the first energy at which ε₁ rises through zero with an ε₂ under 2, or under 5 if that zero is sharp. The strongest peak of energy loss can lie far higher. Over 8 eV ε₁ often grazes zero, so the plasmon can be many eV wide, and another zero could have counted. Its energy hasn't been tested against measurement."], "values": {"unscreened_plasma_energy_of_free_electrons_eV": 5.31, "least_unscreened_plasma_energy_over_polarisations_eV": 4.6, "polarisation_of_plasmon_and_onset": "along c", "lowest_plasmon_eV": 13.84, "interband_onset_eV": null, "reflectance_percent": {"450 nm": 42, "550 nm": 55, "633 nm": 58, "650 nm": 59}, "permittivity_at_633_nm": {"ε1": -5.6, "ε2": 15}, "interband_ε2": {"0.5 eV": 76, "0.75 eV": 44, "1 eV": 24, "1.25 eV": 17, "1.5 eV": 16, "2 eV": 14, "3 eV": 11, "5 eV": 9.2}, "plasmonic_quality_−ε1/ε2_at_633_nm": 0.37, "colour_CIELAB": {"L*": 79, "a*": -1, "b*": 12, "C*": 12}, "sunlight_absorbed_by_an_opaque_piece_percent": 38, "daylight_through_a_10_nm_film_percent": 34, "width_of_hyperbolic_range_eV": 0.0, "absorption_of_a_small_sphere_in_water_um2_per_um3": {"400 to 700 nm": 22, "700 to 1350 nm": 6.2}, "mean_interband_ε2_from_800_to_2500_nm": 31}, "structure": {"cell": {"a": 5.366, "b": 9.769, "c": 3.949}, "sites": [["La", "2a", 0, 0, 0], ["Pt", "2c", 0.5, 0, 0.5], ["Cu", "4f", 0.25, 0.25, 0.5], ["Ga", "4i", 0, 0.3237, 0]], "relaxed_in": "r²SCAN", "starting_structure": "a calculated one from the Open Quantum Materials Database"}, "ground_state": {"method": "r²SCAN", "program": "dft", "energy_above_hull_meV_per_atom": 108, "magnetic_order": "none"}, "notes_on_the_results": {"notes": ["The free electrons' plasma energy is 5.31 eV (5.0 along a, 4.6 along b and 6.2 along c). The plasmon is given for light polarised along c, where the crystal conducts best. That polarisation's ε₁ first rises through zero at 3.09 eV, but with an ε₂ of 7.0 that is too damped to count as a plasmon. The lowest zero that is sharp, or has little loss, is the plasmon at 13.84 eV.", "Up to 8 eV, the mean ε₂ of the transitions between bands has a local peak of 11 at 3.0 eV. For light polarised along c, the ε₂ of the transitions between bands is already over 1 at 0.3 eV, the lowest energy that is looked at, so no onset is given. A clear window, in which it stays under 1 just above the plasmon, is looked for only where the plasmon lies under 5 eV.", "At 633 nm, by axis, ε is −2.8 + 15i along a, −1.9 + 17i along b and −12 + 14i along c. Depending on the polarisation, it reflects 53% along a, 54% along b and 69% along c, a contrast of 16 points.", "The absorption of a small sphere of it in water has no strong, clear peak between 0.5 and 5 eV, but rises to 53 μm² per μm³ by 5 eV. The sphere's plasmon needs ε₁ near −3.5 and a small ε₂.", "From 2.51 eV to 3.45 eV, ε₁ is negative for one polarisation and positive for another, and that is the widest of several such stretches. But to count as hyperbolic it has to be larger in size than ε₂ in both, and no such range is 0.05 eV wide. Within that stretch it comes nearest at 2.80 eV, where ε is 3.1 + 10i along a, 3.0 + 13i along b and −2.3 + 6.5i along c."]}, "run_times": {"this_property": ["r²SCAN single point with independent-particle optics (6 atoms, 576 k-points, 288-point k-mesh for the optics, 97 bands, k·p interpolation between the k-points): 1.7 min on 4 vCPUs (Intel Xeon)."]}}